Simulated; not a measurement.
{"formula": "ZnGeP2", "space_group": "I-42d", "property": "relaxed structure and ground state", "method": {"name": "vdW-DF2", "program": "VASP 6.6.1", "in_general": "The crystal is relaxed with density functional theory in VASP, a plane-wave PAW code, using vdW-DF2, a nonlocal van der Waals functional, with spin. DFT starts from a learned potential's guess (PET-MAD or PET-OMat) where that lies near the starting structure, and from the starting structure too where the guess goes far. A few collinear magnetic orders are tried wherever a moment survives, and the relaxation keeps the starting symmetry unless such an order lowers it. All this is at 0 K, for perfectly ordered crystals, without zero-point energy, spin–orbit coupling or a Hubbard U. VASP gives the energies, forces and stresses, and our own optimiser moves the atoms and the cell, with the stress corrected for the finite cutoff."}, "values": {"volume_Å3_per_atom": 22.15, "density_g_per_cm3": 3.75, "formation_energy_eV_per_atom": -0.242, "band_gap_eV": 0.45, "least_direct_gap_eV": 0.45, "magnetic_order": "none"}, "structure": {"cell": {"a": 5.643, "c": 11.132}, "sites": [["Zn", "4a", 0, 0, 0], ["Ge", "4b", 0, 0, 0.5], ["P", "8d", 0.2536, 0.25, 0.125]], "relaxed_in": "vdW-DF2", "starting_structure": "a measured one from the Crystallography Open Database", "before_relaxation": {"space_group": "I-42d", "cell": {"a": 5.46, "c": 10.76}, "sites": [["Zn", "4a", 0, 0, 0], ["Ge", "4b", 0, 0, 0.5], ["P", "8d", 0.264, 0.25, 0.125]]}}, "measured": ["Measured at an unlisted temperature: a = 5.460 Å and c = 10.760 Å (Pfister, Acta Crystallographica 11, 221, 1958; COD 2310649). The relaxed volume is 10.5% larger. In the measured cell, the relaxed fractional coordinates put every atom within 0.06 Å of its measured place."], "notes_on_the_results": {"notes": ["Relaxed ZnGeP₂: space group I-42d, 8 atoms in the primitive cell, 22.15 Å³ per atom, 3.75 g/cm³", "Neighbours: Zn has 4 P at 2.44 Å [ZnP₄ tetrahedron]. Ge has 4 P at 2.42 Å [GeP₄ tetrahedron]. P has 2 Ge at 2.42 Å and 2 Zn at 2.44 Å. The shortest Zn–Zn distance is 3.96 Å, Zn–Ge 3.96 Å and Ge–Ge 3.96 Å.", "Formation energy: −0.242 eV per atom, from hcp Zn (space group P6_3/mmc), Ge (space group Fd-3m) and black P (space group Cmce; measured enthalpies start from red P or else from white P, which lies higher).", "Magnetism: no moments survive from a start with parallel spins.", "Band gap (vdW-DF2): 0.45 eV, direct, at Γ."]}, "run_times": {"this_calculation": ["VASP, vdW-DF2 single point, 3 runs (8 atoms): from 29 s (32 k-points, spin-polarised, light settings) to 42 s (147 k-points) on 16 vCPUs (AMD EPYC), summing to 1.8 min.", "The learned potential PET-OMat, finite-difference Hessian to precondition DFT's relaxation (8 atoms): 8 s on 4 vCPUs (AMD EPYC).", "VASP, vdW-DF2 relaxation (8 atoms, 75 k-points, 3 steps): 59 s on 16 vCPUs (Intel Xeon).", "VASP, vdW-DF2 single point with band energies (8 atoms, 147 k-points, bands at 73 k-points): 79 s on 16 vCPUs (AMD EPYC).", "Together these used 66 vCPU-minutes."]}}